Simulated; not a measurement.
{"formula": "Ba2YV3O8", "space_group": "Pmmm", "property": "magnetic ground state among collinear orders", "method": {"name": "r²SCAN+U (U = 1 eV on V)", "program": "dft", "known_error": "On oxides and halides with a U in our tests, it told rightly whether a magnet has a net moment or is an antiferromagnet in 158 of 184, missed measured ordered moments by 0.3 μB on average, and gave an order to 10 of 11 that really have none. Its competing phases and elements may have used any of our builds. Put on one zero, their energies agreed within 0.13 meV per atom in nine of ten, but about one magnetic run in fifty ended in another state."}, "notes": ["The moments are spins alone, and a site's is that within a sphere whose radius is about 0.4 of its atom's shortest bond.", "A label such as V2 counts that element's sites, in the structure's order."], "caution": "Some of these results are doubtful; see the notes after them.", "values": {"magnetic_order": "antiferromagnetic", "kind_of_order_is_decided_in_this_method": true, "net_moment_μB_per_formula_unit": 0.0, "site_moments_μB": {"V2": [1.38, -1.38], "V1": [1.41, -1.41]}, "list_of_orders": [{"order": "spins opposed in none of the V2–V2 pairs at 3.73 Å, all at 3.86 Å, all of the V1–V1 pairs at 3.86 Å, all of the V1–V2 pairs at 3.99 Å and none of the V2–V2 pairs at 4.03 Å", "energy_meV_per_magnetic_atom": -18.3}, {"order": "spins opposed in all of the V2–V2 pairs at 3.73 Å, all at 3.86 Å, all of the V1–V1 pairs at 3.86 Å, all of the V1–V2 pairs at 3.99 Å and none of the V2–V2 pairs at 4.03 Å", "energy_meV_per_magnetic_atom": -17.9}, {"order": "the ground state's order (spins opposed in all of the V2–V2 pairs at 3.73 Å, all at 3.86 Å, all of the V1–V1 pairs at 3.86 Å, all of the V1–V2 pairs at 3.99 Å and all of the V2–V2 pairs at 4.03 Å)", "energy_meV_per_magnetic_atom": -17.1}, {"order": "parallel spins", "energy_meV_per_magnetic_atom": 0}]}, "structure": {"cell": {"a": 3.843, "b": 4.055, "c": 11.725}, "sites": [["Ba", "2q", 0, 0, 0.3347], ["Y", "1a", 0, 0, 0], ["V", "1h", 0.5, 0.5, 0.5], ["V", "2t", 0.5, 0.5, 0.1599], ["O", "1d", 0.5, 0, 0.5], ["O", "1g", 0, 0.5, 0.5], ["O", "2r", 0, 0.5, 0.1144], ["O", "2s", 0.5, 0, 0.1227], ["O", "2t", 0.5, 0.5, 0.3157]], "relaxed_in": "r²SCAN+U (U = 1 eV on V)", "starting_structure": "a calculated one from the Materials Project"}, "ground_state": {"method": "r²SCAN+U", "program": "dft", "energy_above_hull_meV_per_atom": 38}, "notes_on_the_results": {"notes": ["By their coarse meshes of k-points, the list's energies can be several meV off.", "The crystal's relaxation began in space group Cmmm with 28 atoms in the primitive cell, and ended within 0.03 Å of the higher symmetry of space group Pmmm.", "The lowest calculated mixture of competing phases rests on the fitted energy of V, with which that metal's compounds are usually off by 0.1 eV for each of its atoms, and seldom by over 0.3. Alloys and other metal-rich compounds of V are left out in r²SCAN+U, and one of them might lower the mixture.", "Spins are opposed in all of the V2–V2 pairs at 3.75 Å and in all of the V1–V1 pairs at 3.84 Å. The pairs that O bridges at over 140° are V–O–V at 3.84 to 4.06 Å (149 to 180°), all opposed.", "This is the lowest state found from 27 collinear starts. The list's distances and energies, per V, are from rougher runs with fewer k-points, on the structure relaxed from parallel spins. With the two compared states relaxed and with the full k-points, this state lies 26 meV per V below parallel spins. The order that is lowest in the list has no final run to set against this one, so the pattern of the opposed spins is in doubt. The list leaves out further states, from −16.7 up.", "The electrons with a U may settle in several states, and this is the lowest that a search found in this cell. A run that starts from free atoms' orbitals, with high parallel spins, ends instead in another metallic state. That lies 4 meV per atom above the lowest state that a search of the orbitals finds, with both on a starting guess that a learned potential had relaxed and DFT hadn't.", "The crystal comes out as a metal with its U, which suits insulators: a U favours moments, and an order of charges or orbitals that would open a gap can be missed."]}}